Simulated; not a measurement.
{"formula": "Tl5BrCl4", "space_group": "R-3m", "property": "effective masses", "method": {"name": "r²SCAN+rVV10 without spin–orbit coupling or phonons, as the bare bands' conductivity masses, averaged over each edge's carriers at 300 K", "program": "The DFT code and BoltzTraP2 26.3.1", "known_error": "Without spin–orbit coupling, masses in compounds of Tl, Pb, Bi, Po or At can be far off, and in our tests on two lead chalcogenides were about four times the measured ones or more."}, "notes": ["A carrier's mass is the harmonic mean over directions.", "The distance to the next band is the least at one k-point, among the states within 0.1 eV of the edge.", "Spin–orbit coupling on its heavy atoms can change the masses markedly.", "Coordinates of k are in the reciprocal axes of the conventional cell.", "The remaining notes are on the crystal's structure and ground state.", "Without spin–orbit coupling, the gap in r²SCAN+rVV10 of a halide of Tl or Pb is typically about 10% too narrow.", "With spin–orbit coupling a gap in r²SCAN+rVV10 is usually too narrow, so it needn't be nearer the real one than the gap without."], "values": {"electron_mass_mₑ": 0.35, "electron_masses_by_direction_mₑ": {"in the ab plane": 0.35, "along c": 0.34}, "electron_density_of_states_mass_mₑ": 0.7, "effective_density_of_conduction_states_at_300_K_per_cm3": 1.5e+19, "conduction_bottom_at": "zone-boundary point k = (0, 0, 1.5)", "distance_to_the_next_conduction_band_eV": 0.57, "hole_mass_mₑ": 0.48, "hole_masses_by_direction_mₑ": {"in the ab plane": 0.47, "along c": 0.49}, "hole_density_of_states_mass_mₑ": 0.8, "effective_density_of_valence_states_at_300_K_per_cm3": 1.8e+19, "valence_top_at": "zone-boundary point k = (0, 0, 1.5)", "distance_to_the_next_valence_band_eV": 0.38}, "structure": {"cell": {"a": 4.539, "c": 55.286}, "sites": [["Tl", "3a", 0, 0, 0], ["Tl", "6c", 0, 0, 0.2027], ["Tl", "6c", 0, 0, 0.3987], ["Br", "3b", 0, 0, 0.5], ["Cl", "6c", 0, 0, 0.098], ["Cl", "6c", 0, 0, 0.3007]], "relaxed_in": "r²SCAN+rVV10", "starting_structure": "a calculated one from the Alexandria database"}, "ground_state": {"method": "r²SCAN+rVV10", "program": "dft", "energy_above_hull_meV_per_atom": 38, "magnetic_order": "none"}, "notes_on_the_results": {"notes": ["The remaining notes are on the crystal's structure and ground state.", "Another structure of this formula, one from the Materials Project in space group Cmmm, lies 34 meV per atom below the crystal."]}, "run_times": {"this_property": ["r²SCAN+rVV10 single point with band energies (10 atoms, 25 k-points, bands at 24 k-points): 8 s on 4 vCPUs (Intel Xeon).", "r²SCAN+rVV10 single point with band energies, 5 runs (10 atoms, 25 k-points): from 5 s (bands at 89 k-points) to 31 s (bands at 320 k-points) on 16 vCPUs, summing to 62 s.", "BoltzTraP2, band interpolation and Boltzmann transport (10 atoms, 4 bands, 429 irreducible k-points): 13 s on 4 vCPUs (AMD EPYC).", "Together these used 18 vCPU-minutes."]}}